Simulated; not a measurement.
{"fragment": "BCl2", "formula": "BCl2", "covered_by": "B*, 24 in the cell, or 23.6 a nm²", "face": "Ru(0001)", "about": "Part of a network of reactions for the thermal atomic layer deposition of Ru on itself. The slab was cut from the crystal at rev-vdW-DF2's lattice (a = 2.711, c = 4.276 Å), and is 6.4 Å thick, with its lowest 50% of atoms held. In rev-vdW-DF2's tests of this slab with Cl, CO and an adatom, a finer k-mesh than the energies' moved an energy of adsorption by up to 0.01 eV (0.5%), a wider cell (where the site was the same) by 0.01 eV (0.6%), and more held layers by 0.07 eV (3.3%), where the percentages are of those energies' mean size.", "method": "Plane-wave PAW DFT in our DFT code. rev-vdW-DF2 made the structures and vibrations, from starts that learned potentials proposed, and r²SCAN+rVV10, optB88-vdW and RPBE are single points on those structures. optB88-vdW is close kin to rev-vdW-DF2, so their agreement shows little. RPBE has no dispersion, so it binds large fragments too weakly, to the slab and to each other. A star marks what is adsorbed. Energies are electronic, with no zero-point energy unless they say so. PET-MAD ran with D3 dispersion. The slab is Ru64, with its lowest 32 atoms held, in a cell of 1.02 nm² by 25 Å, with a dipole correction. Its k-mesh is 2×2 shifted for structures and 3×3 shifted for energies, which are extrapolated from a Gaussian smearing of 0.2 eV. Each energy had a search for lower electronic states. rev-vdW-DF2's also tested for a magnet, and the other methods have spin only where it found one. In a bond or a structure the slab's atoms are marked (s) and the layer's (l), and z is from the slab's highest atom under the layer alone. Atoms count as bonded within 1.22 times the sum of their covalent radii plus 0.1 Å, and hollows of different stacking aren't told apart. Wavenumbers are with the slab held still, so by the reduced mass the stretch of a bond to one of its atoms is too low, by up to about half where that atom is much the lighter. The layer is held still too, so the stretch of a heavy atom's bond to one of its light atoms can be several times too low. The layer serves as the surface. Its atoms stay near their places in the lowest arrangement found in which all touch the slab, and none of the slab's moves by over about 1.8 Å. Each energy is taken against that layer alone. Whatever the equation names is added to the whole layer. Whether such a layer would form, or last at a process's temperature, isn't tested here.", "the_layer_alone_in_rev-vdW-DF2": {"copies_by_their_bonds": {"B to 3 Ru": 14, "B to 2 Ru": 7, "B to 1 Ru": 3}, "contacts_of_bonding_length_between_copies": {"B–B": 40}}, "known_errors": ["Against 9 binding energies of H, O and small molecules on Ru, Rh and Ir, derived from measurements, the mean absolute error was 0.33 eV (29% of the mean size) in rev-vdW-DF2, 0.49 (43%) in r²SCAN+rVV10, 0.33 (29%) in optB88-vdW and 0.29 (25%) in RPBE. In rev-vdW-DF2, all of them were too strong. RPBE's error is mostly that of NH₃ and two alkanes, which it binds too weakly or not at all. In rev-vdW-DF2, 7 differences between them of over 0.2 eV (0.61 on average) were 25% off, and 100% had the right sign. So rev-vdW-DF2 missed our pass mark (0.2 eV and 25%, with differences under 50% off and 85% right in sign). Trends between faces are barely tested. No measured case had a halogen, a precursor or a large ligand, or was on Mo or a compound.", "That check is of clean faces. Among spectators only two values were checked, water's binding among O on Ru and CO's barrier to burning among O on Rh (with 0.44 of a layer, against the measured 0.5), and the mean absolute error was 0.18 eV (20% of the mean size) in rev-vdW-DF2, 0.33 (37%) in r²SCAN+rVV10, 0.18 (21%) in optB88-vdW and 0.27 (30%) in RPBE. These are too few for a pass.", "A lower arrangement may exist. A fragment that is no step's reactant has seldom had such a start.", "Of 161 random states and tops on covered faces, a search twice as long from another seed found one lower by over 0.1 eV for 29 (18%), by 1.12 eV at most, and only a higher one for 25. It found one for 1 of the 2 that had none.", "In 14 random cases with no spin in the narrower cells, VASP's r²SCAN+rVV10 gave the saddles' heights over their two ends within 0.008 eV of this program's on average (1.0% of their mean size), and 0.04 eV at worst."], "search": "The learned potential PET-MAD relaxed 112 starts, and then 64 changes to the lowest. Another learned potential relaxed the lowest again, with more starts. DFT relaxed 5 of the proposed structures.", "reaction": "2 HCl(g) + BH3(g) → BCl2* + 2.5 H2(g)", "its_energy_eV": {"covered": {"rev-vdW-DF2": -3.05, "r²SCAN+rVV10": -3.08, "optB88-vdW": -3.04, "RPBE": -2.1, "range": "0.98 eV, 35% of their mean size (0.04 eV without RPBE)", "signs": "agree"}, "clean": {"rev-vdW-DF2": -3.28, "r²SCAN+rVV10": -3.55, "optB88-vdW": -3.16, "RPBE": -2.14}}, "rise_from_the_clean_face_eV": {"rev-vdW-DF2": 0.23, "r²SCAN+rVV10": 0.47, "optB88-vdW": 0.12, "RPBE": 0.04, "range": "0.43 eV, 200% of their mean size (0.35 eV without RPBE)", "signs": "agree"}, "in_rev-vdW-DF2": {"bonded": "B to 2 B", "bonded_on_the_clean_face": "Cl to 1 Ru (×2); B to 3 Ru", "bonds_to_the_slab_Å": {"B2–B(l)": [1.71, 1.91]}, "own_bonds_Å": {"Cl1–B2": 1.78, "B2–Cl3": 1.8}, "bader_charge_e": -0.05, "bader_charges_e": {"Cl1": -0.66, "B2": 1.26, "Cl3": -0.66}, "work_function_eV": {"the_layer_alone": 5.31, "with_it": 5.64}, "structure_Å": "Cl1 0.00 0.00 4.01; B2 0.34 1.39 2.95; Cl3 0.70 2.97 3.72; B(l) -1.01 1.53 1.60; B(l) 0.62 1.39 1.26"}, "doubts": ["Some of these results are doubtful; see the notes after them."], "notes_on_the_results": {"doubts": ["In rev-vdW-DF2 1 of 3 starts of BCl2* on the clean face didn't stay as they were. The lowest of those became BCl* + Cl*, 0.87 eV below the given state, which may be short-lived."]}, "run_times": ["a search for a fragment's layers with the learned potential PET-MAD (88 atoms): 1,464 s on 16 vCPUs (AMD EPYC).", "anneals by molecular dynamics, and relaxations with a learned potential, and not DFT (88 atoms): 87 s on one shared H100.", "relaxations with a learned potential, and not DFT, 2 runs (88 to 91 atoms): 2 to 20 s each on one shared H100.", "rev-vdW-DF2 relaxation of a slab in our DFT code, 9 runs (88 to 91 atoms): 61 to 298 s each on 16 vCPUs (AMD EPYC, Intel Xeon).", "rev-vdW-DF2 single point on a slab in our DFT code, with a search for lower electronic states, 4 runs (88 to 91 atoms): 57 to 552 s each on 16 vCPUs (AMD EPYC, Intel Xeon).", "a search for a fragment's poses with the learned potential PET-MAD (91 atoms): 607 s on 16 vCPUs (Intel Xeon).", "r²SCAN+rVV10 single point on a slab in our DFT code, with a search for lower electronic states, 2 runs (88 to 91 atoms): 410 to 493 s each on 16 vCPUs (AMD EPYC, Intel Xeon).", "optB88-vdW single point on a slab in our DFT code, with a search for lower electronic states, 2 runs (88 to 91 atoms): 52 to 129 s each on 16 vCPUs (Intel Xeon).", "RPBE single point on a slab in our DFT code, with a search for lower electronic states, 2 runs (88 to 91 atoms): 65 to 123 s each on 16 vCPUs (Intel Xeon).", "rev-vdW-DF2 force constants of an adsorbate by finite differences in our DFT code (91 atoms): 323 s on 16 vCPUs (AMD EPYC)."]}